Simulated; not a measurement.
{"formula": "Tl3Y3HfS8", "space_group": "R-3m", "property": "effective masses", "method": {"name": "r²SCAN+rVV10 without spin–orbit coupling or phonons, as the bare bands' conductivity masses, averaged over each edge's carriers at 300 K", "program": "The DFT code and BoltzTraP2 26.3.1", "known_error": "In our tests against HSE06 with spin–orbit coupling, r²SCAN's mean masses were 8% off for the electrons of 12 semiconductors and 13% off for the holes of nine, which were mostly too light."}, "notes": ["A carrier's mass is the harmonic mean over directions.", "The distance to the next band is the least at one k-point, among the states within 0.1 eV of the edge.", "Spin–orbit coupling on its heavy atoms can change the masses markedly.", "Coordinates of k are in the reciprocal axes of the conventional cell.", "The remaining notes are on the crystal's structure and ground state.", "The gap in r²SCAN+rVV10 is typically 20 to 30% too narrow, by our tests."], "structure": {"cell": {"a": 7.827, "c": 22.537}, "sites": [["Tl", "9d", 0.5, 0, 0.5], ["Y", "9e", 0.5, 0, 0], ["Hf", "3a", 0, 0, 0], ["S", "6c", 0, 0, 0.2667], ["S", "18h", 0.1572, 0.8428, 0.0643]], "relaxed_in": "r²SCAN+rVV10", "starting_structure": "a calculated one from the Alexandria database"}, "values": {"electron_mass_mₑ": 0.64, "electron_masses_by_direction_mₑ": {"in the ab plane": 0.45, "along c": 3.6}, "electron_density_of_states_mass_mₑ": 0.85, "effective_density_of_conduction_states_at_300_K_per_cm3": 2e+19, "conduction_bottom_at": "zone-boundary point k = (0, 0, 1.5)", "distance_to_the_next_conduction_band_eV": 0.39, "hole_mass_mₑ": 0.41, "hole_masses_by_direction_mₑ": {"in the ab plane": 0.82, "along c": 0.21}, "hole_density_of_states_mass_mₑ": 0.5, "effective_density_of_valence_states_at_300_K_per_cm3": 8.9e+18, "valence_top_at": "zone-boundary point k = (0, 0, 1.5)", "distance_to_the_next_valence_band_eV": 0.66}, "ground_state": {"method": "r²SCAN+rVV10", "program": "dft", "energy_above_hull_meV_per_atom": 8, "magnetic_order": "none"}, "run_times": {"this_property": ["r²SCAN+rVV10 single point with band energies, 6 runs (15 atoms, 25 k-points): from 5 s (bands at 24 k-points) to 15 s (bands at 320 k-points) on 16 vCPUs, summing to 61 s.", "BoltzTraP2, band interpolation and Boltzmann transport (15 atoms, 4 bands, 224 irreducible k-points): 8 s on 4 vCPUs (Intel Xeon).", "Together these used 17 vCPU-minutes."]}}